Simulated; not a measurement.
{"formula": "LiZn(SO4)F", "space_group": "Pnma", "property": "refractive index and optical absorption", "method": {"name": "r²SCAN by independent particles, moved to HSE06's gap, without excitons, local fields, phonons or spin–orbit coupling", "program": "dft", "known_error": "In our tests on 54 crystals with direct gaps over 1.2 eV, it missed the refractive index measured below the gap by 3% on average, while Abbe numbers were about a quarter too high, and absorption near the edge was often only half the measured."}, "notes": ["The onsets share the error of HSE06's gap. In our tests on 19 crystals other than halides to which it gave over 6 eV, HSE06 missed the measured gap, mostly an edge of absorption, by 0.65 eV on average, and was usually too narrow.", "The remaining notes are on the crystal's structure and ground state.", "The gap in r²SCAN is typically 20 to 30% too narrow, by our tests."], "values": {"refractive_index_at_long_wavelengths": 1.6, "electronic_permittivity": 2.57, "refractive_index_at_589_nm": 1.61, "refractive_index_at_589_nm_by_polarisation": {"along a": 1.6, "along b": 1.62, "along c": 1.62}, "birefringence_at_long_wavelengths": 0.015, "birefringence_at_589_nm": 0.016, "abbe_number": 83, "onset_of_direct_absorption_at_1_per_μm_eV": 7.75, "onset_above_band_gap_eV": 1.05, "onset_of_direct_absorption_at_10_per_μm_eV": 8.62, "direct_absorption_at_589_nm_per_μm": 0, "efficiency_of_an_ideal_solar_cell_0.5_μm_thick_by_direct_absorption_percent": 0.0}, "structure": {"cell": {"a": 7.374, "b": 6.298, "c": 7.459}, "sites": [["Li", "4a", 0, 0, 0], ["Zn", "4c", 0.1378, 0.25, 0.2926], ["S", "4c", 0.3663, 0.25, 0.8556], ["O", "4c", 0.0326, 0.25, 0.5367], ["O", "4c", 0.2029, 0.25, 0.9696], ["O", "8d", 0.1348, 0.5618, 0.2355], ["F", "4c", 0.3984, 0.25, 0.3612]], "relaxed_in": "r²SCAN", "starting_structure": "a calculated one from the Materials Project"}, "ground_state": {"method": "r²SCAN", "program": "dft", "energy_above_hull_meV_per_atom": 0, "magnetic_order": "none"}, "notes_on_the_results": {"notes": ["Every transition is moved up by 1.36 eV, which makes the least direct gap 6.90 eV, as in HSE06. The band gap in HSE06 is 6.70 eV, and without phonons nothing is absorbed between the two.", "The transition across r²SCAN's least direct gap, at Γ, is forbidden or nearly so: its Kane energy 2|p|²/m is under 0.01 eV. The first transition at that point whose mean Kane energy is 1 eV or more lies 1.34 eV higher.", "Direct absorption that is under 1 per μm, but can still matter in a thick piece, begins at the least direct gap of 6.90 eV.", "Some polarisation reaches 1 per μm at 7.64 eV, and at 7.92 eV all of them do, a spread of 0.28 eV. By axis, it is first reached at 7.90 eV along a, 7.64 eV along b and 7.92 eV along c.", "Up to 14 eV, the mean ε₂, smoothed, has peaks of 1.5 at 9.6 eV, 3.1 at 11.0 eV and 3.7 at 11.7 eV."]}, "run_times": {"this_property": ["HSE06 single point with band energies (32 atoms, 3×3×3 k-mesh, bands at 7 k-points): 28 s on 16 vCPUs (AMD EPYC).", "r²SCAN single point with independent-particle optics, 2 runs (32 atoms, 54 k-points): 32 s (1 k-point for the optics, 59 empty bands) and 10 min (87 empty bands) on 4 vCPUs (AMD EPYC).", "Together these used 51 vCPU-minutes."]}}